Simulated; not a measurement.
{"formula": "Sc2Ti2O5Se2", "space_group": "I4/mmm", "property": "orbital make-up of the electronic states", "method": {"name": "r²SCAN, with Löwdin's projections of the states", "program": "our DFT code", "known_error": "In our tests on 61 crystals, our DFT code and VASP agreed within 0.05 eV on a centre and 1 point on a share nine times in ten, but another choice of orbitals often changes a share by 10 to 60% of itself, and typically moves a centre by 0.1 eV, or by 0.3 for an early metal's d and 0.7 for a metal's p."}, "notes": ["Our DFT code projects the states on free atoms' orbitals, made orthogonal by Löwdin's method, and our own script averages over energy, so counts and shares are approximate.", "A shell's centre is the mean energy of the middle 80% of its filled states, over all its element's atoms, and its marks are the means around their 10% and 90% points. Its count includes its share of the bonds, so a formally empty shell has one too.", "What a shell has below the lowest energy that is counted, as in the 2s bands of N, O and F, is left out, so its count can be short.", "Energies are from the valence-band top, and states are counted down to −12 eV. A shell may have gaps between its marks, so its centre is a mean and needn't be a level. Weight in a distant band can pull a mark far out, and the centre too.", "The shares of the highest filled and the lowest empty state are means over any states that are degenerate with them. Those within 0.3 eV can differ, since a flatter band nearby can outweigh that state.", "The rest of the states lies in shells that aren't named, such as most elements' outer s, or in no orbital, as between the atoms. Most metals' empty p shells aren't projected on, so their neighbours' counts and shares take in part of that weight.", "The d shell of Sc is wide enough to take in part of the neighbours' states, so its weight in the filled states can be too high.", "These states are calculated without spin–orbit coupling, which would split Se 4p."], "values": {"filled_shells": {"Sc 3d": {"electrons_per_atom": 1.4, "centre_eV": -2.98, "lower_mark_eV": -7.6, "upper_mark_eV": -0.5}, "Ti 3d": {"electrons_per_atom": 2.0, "centre_eV": -5.72, "lower_mark_eV": -6.6, "upper_mark_eV": -3.4}, "O 2p": {"electrons_per_atom": 4.9, "centre_eV": -4.95, "lower_mark_eV": -6.5, "upper_mark_eV": -3.1}, "Se 4p": {"electrons_per_atom": 4.7, "centre_eV": -1.46, "lower_mark_eV": -3.3, "upper_mark_eV": -0.4}}, "shares_within_0.3_eV_of_the_valence_band_top_percent": {"Se 4p": 75, "Sc 3d": 13, "O 2p": 7, "Ti 3d": 1, "the rest": 4}, "shares_within_0.3_eV_of_the_conduction_band_bottom_percent": {"Ti 3d": 91, "Sc 3d": 6, "O 2p": 2}, "shares_of_the_highest_filled_state_percent": {"Se 4p": 83, "Sc 3d": 12, "O 2p": 3, "the rest": 2}, "shares_of_the_lowest_empty_state_percent": {"Ti 3d": 95, "Sc 3d": 5}}, "structure": {"cell": {"a": 3.654, "c": 25.48}, "sites": [["Sc", "4e", 0, 0, 0.3531], ["Ti", "4e", 0, 0, 0.0709], ["O", "2a", 0, 0, 0], ["O", "8g", 0, 0.5, 0.0921], ["Se", "4e", 0, 0, 0.1924]], "relaxed_in": "r²SCAN", "starting_structure": "a calculated one from the Alexandria database"}, "ground_state": {"method": "r²SCAN", "program": "our DFT code", "energy_above_hull_meV_per_atom": 72, "magnetic_order": "none"}, "notes_on_the_results": {"notes": ["The remaining notes are on the crystal's structure and ground state.", "At its size, the gap in r²SCAN is typically 20 to 40% too narrow, by our tests, and can be under half the real one."]}, "run_times": {"this_property": ["Our DFT code, r²SCAN single point with density of states (11 atoms, 8×8×8 k-mesh, 15×15×15 k-mesh for the density of states): 22 s on 16 vCPUs (AMD EPYC)."]}}